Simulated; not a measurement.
{"formula": "TiMo2Sn", "space_group": "Ama2", "property": "Mössbauer parameters", "of": {"nucleus": "119Sn"}, "method": {"name": "r²SCAN", "program": "dft", "known_error": "In our tests its isomer shifts missed 27 measured ones by 0.12 mm/s on average, and its splittings were typically a quarter off, and too large for tin(II)."}, "notes": ["The parameters are for atoms at rest. Velocities are for the γ ray of 23.87 keV. The splitting has the sign of eQVzz, for the excited level's tabulated quadrupole moment Q of −132 mb (Stone, IAEA, INDC(NDS)-0833, 2021).", "The isomer shift is against CaSnO₃ or SnO₂, from the density at the nucleus by a straight line that is fitted to the measured shifts of 27 sites. How well it ranks similar crystals hasn't been tested.", "Spin–orbit coupling is left out, which can move the gradients at and beside Sn. In our tests it moved some heavy elements' by next to nothing, and Bi's in Bi₂Se₃ by over half.", "Where the asymmetry is near 1, the signs and Vzz's axis say little."], "values": {"sites": {"Sn": {"isomer_shift_mm_per_s": 1.38, "quadrupole_splitting_mm_per_s": 0.14, "Vzz_1e21_V_per_m2": 1.48, "asymmetry": 0.99}}}, "structure": {"cell": {"a": 5.145, "b": 7.184, "c": 7.228}, "sites": [["Ti", "4b", 0.25, 0.1293, 0], ["Mo", "4a", 0, 0, 0.3865], ["Mo", "4b", 0.25, 0.3754, 0.2518], ["Sn", "4b", 0.25, 0.2578, 0.6294]], "relaxed_in": "r²SCAN", "starting_structure": "a guess, made by putting other elements into another crystal's structure, and relaxing or resizing it with learned potentials"}, "ground_state": {"method": "r²SCAN", "program": "dft", "energy_above_hull_meV_per_atom": 7, "magnetic_order": "none"}, "notes_on_the_results": {"notes": ["At Sn the asymmetry is so near 1 that the quadrupole splitting and Vzz have no sign.", "By Löwdin's projections, Sn's valence shell holds 1.23 s and 3.10 p electrons, of which the p orbital along the axis of Vzz holds 1.03 electrons, and the two across it 1.04 each on average. These counts move charge from anions to cations, so they compare only between sites with like neighbours, and to about 0.03 electron. In our tests an imbalance of under 0.2 electron followed the gradient poorly. In a few test crystals an s electron was worth about +3.6 mm/s of shift, and a p electron −0.4."]}, "run_times": {"this_property": ["r²SCAN single point with electric field gradients, 2 runs (8 atoms): 22 s (1,400 k-points) and 34 s (2,816 k-points) on 16 vCPUs (AMD EPYC).", "r²SCAN single point (8 atoms, 640 k-points): 47 s on 4 vCPUs (AMD EPYC).", "Together these used 18 vCPU-minutes."]}}